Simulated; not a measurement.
{"formula": "BaLaAu2Sn2", "space_group": "P-3m1", "property": "magnetic moments under pressure", "method": {"name": "r²SCAN, from cells of slightly less and more volume with the shape and atoms relaxed, at 0 K", "program": "dft", "known_error": "In our tests of r²SCAN on three strongly magnetic metals, the net moment's fall with pressure was within 12% of the measured one in two of them, but three times too small in YFe₂, and in 29 crystals whose d ln m/d ln V was 1 or more, another meta-GGA found no magnetic order in half, and typically differed by a factor of two in the rest."}, "notes": ["The values leave out spin–orbit coupling."], "caution": "Some of these results are doubtful; see the notes after them.", "values": {"log_moment_slope_with_log_volume": null, "hydrostatic_bulk_modulus_GPa": 49.6}, "structure": {"cell": {"a": 4.801, "c": 8.738}, "sites": [["Ba", "1a", 0, 0, 0], ["La", "1b", 0, 0, 0.5], ["Au", "2d", "1/3", "2/3", 0.2902], ["Sn", "2d", "1/3", "2/3", 0.7242]], "relaxed_in": "r²SCAN", "starting_structure": "a calculated one from the Alexandria database"}, "ground_state": {"method": "r²SCAN", "program": "dft", "energy_above_hull_meV_per_atom": 15, "magnetic_order": "ferromagnetic", "kind_of_order_is_decided_in_this_method": false}, "notes_on_the_results": {"notes": ["With 2% less and more volume (steps of 0.02 in ln V), and the shape and atoms relaxed, in the same magnetic order, the pressure changes by +1.04 and −0.94 GPa, which is a bulk modulus of 49.6 GPa. Each 1% of volume changes a by 0.10% and c by 0.81%.", "The integral of the spin density's size, which is 0.11 μB per atom, changes by −3.69% when squeezed and by −3.42% when stretched. Those make no single slope, as where the spin state changes. The squeezed side alone gives a d ln m/d ln V of 1.84 and the stretched side −1.71, and neither counts as a result.", "The remaining notes are on the crystal's structure and ground state.", "The magnetic order is undecided, since a rougher run with opposed spins, which are slight within the atomic spheres, ended near or below parallel spins and wasn't followed up. DFT often gives a metal weak moments that the real one lacks, so this one's may not be real."]}, "run_times": {"this_property": ["r²SCAN relaxation in a fixed cell, 7 runs (6 atoms, 576 k-points, spin-polarised): from 6 s (1 step) to 28 s (3 steps) on 16 vCPUs, summing to 2.3 min."]}}